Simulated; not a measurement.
{"formula": "FrCeAgTe3", "space_group": "P2_1/m", "property": "relaxed structure and formation energy", "method": {"name": "r²SCAN+rVV10", "program": "dft", "known_error": "On compounds with a large volume per atom in our tests, it missed measured formation enthalpies by 0.06 eV per atom and volumes by 1.7% on average."}, "notes": ["The values with spin–orbit coupling rest on a further run, with no atom moved. All the others leave it out.", "The hull is built from a list of measured and predicted phases of these elements, in the same method. Most of those were relaxed by a learned potential and then loosely by DFT, which in a few left the potential's cell as it was.", "A label such as Te1 counts that element's sites, in the structure's order.", "Our list of phases has no other structure of this formula, so none was compared.", "Nearly all the compounds of Fr from which the hull is built are copies of like elements' compounds, so a missing competing phase is likelier than usual.", "r²SCAN leaves the 4f electron of trivalent Ce at the Fermi level, which can make an insulator a metal. A partly filled 4f shell has several states in r²SCAN, and a calculation can end in one that is up to 0.1 eV per atom above the lowest.", "Francium has no stable isotope, so this crystal is radioactive.", "Its two gaps alone don't show whether spin–orbit coupling has inverted the bands.", "r²SCAN+rVV10 puts Cu's and Ag's filled d levels too high, so such a compound's gap is typically 0.6 to 1.1 eV too narrow, and can close."], "caution": "Some of these results are doubtful; see the notes after them.", "values": {"formation_energy_eV_per_atom": -1.108, "energy_above_hull_meV_per_atom": 38, "band_gap_eV": 0.22, "gap_is_direct": false, "least_direct_gap_eV": 0.24, "density_g_per_cm3": 6.14, "volume_Å3_per_atom": 38.47, "magnetic_order": "none", "formation_energy_with_spin_orbit_eV_per_atom": -1.113, "band_gap_with_spin_orbit_eV": 0.13, "least_direct_gap_with_spin_orbit_eV": 0.19, "dimensions_of_bonding": 3, "is_polar": false, "nearest_neighbours_Å": {"Ag–Te": 2.83, "Ce–Te": 3.0, "Fr–Te": 3.87}, "neighbours": {"Fr": "7 Te at 3.87 to 4.04 Å", "Ag": "4 Te (1 at 2.83, 2 at 2.85 and 1 at 2.87 Å), 2 Ag at 3.09 Å and 2 Ce at 3.63 Å [AgTe₄ tetrahedron, angles 105 to 115°]", "Ce": "6 Te (1 at 3.00, 2 at 3.08 and 3 at 3.12 Å) and 2 Ag at 3.63 Å [CeTe₆ octahedron, angles 84 to 99°]", "Te1": "1 Ag at 2.83 Å, 2 Ce at 3.08 Å and 3 Fr (2 at 3.92 and 1 at 4.04 Å)", "Te2": "3 Ce at 3.12 Å and 2 Fr at 3.88 Å", "Te3": "3 Ag (2 at 2.85 and 1 at 2.87 Å), 1 Ce at 3.00 Å and 2 Fr at 3.87 Å"}, "lowest_mixture_of_other_formulas": [{"formula": "Fr2CeAg2Te4", "space_group": "C2/m", "share_of_atoms": 0.75, "formation_energy_eV_per_atom": -1.023, "structure_is_by_analogy": true}, {"formula": "Ce10Te19", "space_group": "P4_2/n", "share_of_atoms": 0.22, "formation_energy_eV_per_atom": -1.563, "structure_is_from": "the Materials Project"}, {"formula": "CeTe3", "space_group": "Cmcm", "share_of_atoms": 0.03, "formation_energy_eV_per_atom": -1.173, "structure_is_from": "the Materials Project"}], "energy_above_that_mixture_meV_per_atom": 38}, "structure": {"cell": {"a": 10.057, "b": 4.543, "c": 10.906, "beta": 112.1}, "sites": [["Fr", "2e", 0.2268, 0.25, 0.2625], ["Ag", "2e", 0.0796, 0.25, 0.5959], ["Ce", "2e", 0.6881, 0.25, 0.1558], ["Te", "2e", 0.1153, 0.25, 0.8661], ["Te", "2e", 0.5265, 0.25, 0.8494], ["Te", "2e", 0.7746, 0.25, 0.4509]], "relaxed_in": "r²SCAN+rVV10", "before_relaxation": {"source": "a guess, made by putting other elements into another crystal's structure, with its cell estimated from like compounds, by learned potentials and a fit to DFT's volumes", "space_group": "P2_1/m", "cell": {"a": 10.254, "b": 4.606, "c": 11.062, "beta": 111.77}, "sites": [["Fr", "2e", 0.2159, 0.25, 0.2523], ["Ag", "2e", 0.0824, 0.25, 0.5959], ["Ce", "2e", 0.6845, 0.25, 0.1585], ["Te", "2e", 0.1188, 0.25, 0.8634], ["Te", "2e", 0.5322, 0.25, 0.8502], ["Te", "2e", 0.7807, 0.25, 0.4576]]}}, "notes_on_the_results": {"notes": ["DFT reaches this structure both by itself and after a learned potential has taken the relaxation's first steps. No distortion of lower symmetry was looked for, except any that an order of spins or orbitals brings, so the crystal may be unstable against one.", "With a gap as narrow as this crystal's, r²SCAN+rVV10 can put the wrong valley lowest, as it does in Ge.", "Through its 4 Te, Ag shares edges with 2 Ag and 2 Ce, and corners with 2 Ag (Ag–Te–Ag 106°) and 1 Ce. Through its 6 Te, Ce shares edges with 2 Ag and 4 Ce, and a corner with 1 Ag. That count leaves out Fr.", "The formation energy is relative to bcc Fr (a calculated form, as the solid has never been made), fcc Ag, fcc Ce and trigonal Te.", "The relaxed crystal is itself among the listed phases, one built by analogy with a form of CsCeAgTe₃.", "No lower state came from starting with parallel or opposed spins.", "The band gap is indirect, from Γ to the zone-boundary point k = (0.5, 0, 0). The least direct gap lies at Γ. Here k is in the reciprocal axes of the conventional cell.", "Its Ce comes out tetravalent, with no moment, which is doubtful in a compound without N, O, F or Cl: in our tests Ce was trivalent in all 30 such compounds that had a gap and a measured structure, though most of their formulas ask for that. So the real crystal, if it exists, may have moments on Ce, and then a narrower gap or none, whatever the method's usual error."]}, "run_times": {"relaxation_and_ground_state": ["The learned potential PET-MAD, first guess at the structure, which DFT may not use (12 atoms): 10 s on 4 vCPUs (Intel Xeon).", "r²SCAN+rVV10 single point, 6 runs (12 atoms): from 45 s (48 k-points, light settings) to 4.3 min (24 k-points, spin-polarised) on 4 vCPUs (Intel Xeon), summing to 12 min.", "r²SCAN+rVV10 single point, 9 runs: from 40 s (12 atoms, 96 k-points) to 4.0 min (24 atoms, 24 k-points, spin-polarised, light settings) on 16 vCPUs (Intel Xeon), summing to 18 min.", "r²SCAN+rVV10 relaxation, 4 runs (12 atoms): from 85 s (80 k-points, 2 steps) to 5.2 min (36 k-points, spin-polarised, 5 steps) on 16 vCPUs (Intel Xeon), summing to 14 min.", "r²SCAN+rVV10 single point with band energies, 2 runs (12 atoms, 63 k-points): 43 s (bands at 40 k-points) and 64 s (bands at 108 k-points) on 16 vCPUs (Intel Xeon).", "r²SCAN+rVV10+SOC single point with band energies, 2 runs (12 atoms, 32 k-points): 3.4 min (bands at 13 k-points) and 23 min (with a search for the band edges over many further k-points) on 16 vCPUs (Intel Xeon).", "Together these used 17 vCPU-hours."]}}